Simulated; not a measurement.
{"formula": "V(CN2)F", "space_group": "Cmcm", "property": "magnetic ground state among collinear orders", "method": {"name": "r²SCAN+rVV10", "program": "dft", "known_error": "On insulators without a U in our tests, it told rightly whether a magnet has a net moment or is an antiferromagnet in 124 of 135, missed measured ordered moments by 0.4 μB on average, and gave an order to 9 of 22 that really have none. Its competing phases and elements may have used any of our builds. Put on one zero, their energies agreed within 0.13 meV per atom in nine of ten, but about one magnetic run in fifty ended in another state."}, "notes": ["The moments are spins alone, and a site's is that within a sphere whose radius is about 0.4 of its atom's shortest bond.", "Without a U, the gap in r²SCAN+rVV10 of a compound with moments on an open d shell can be several times too narrow."], "caution": "Some of these results are doubtful; see the notes after them.", "structure": {"cell": {"a": 2.829, "b": 9.47, "c": 7.935}, "sites": [["V", "4c", 0, 0.3112, 0.25], ["C", "4a", 0, 0, 0], ["N", "8f", 0, 0.1067, 0.5856], ["F", "4c", 0, 0.6612, 0.25]], "relaxed_in": "r²SCAN+rVV10", "starting_structure": "a calculated one from the Alexandria database"}, "values": {"magnetic_order": "antiferromagnetic", "kind_of_order_is_decided_in_this_method": true, "net_moment_μB_per_formula_unit": 0.0, "site_moments_μB": {"V": [1.5, -1.5]}, "list_of_orders": [{"order": "the ground state's order (spins opposed in all of the V–V pairs at 2.88 Å, half at 4.32 Å and none at 5.34 Å)", "energy_meV_per_magnetic_atom": -72}, {"order": "spins opposed in all of the V–V pairs at 2.88 Å, half at 4.32 Å and half at 5.34 Å", "energy_meV_per_magnetic_atom": -56}, {"order": "spins opposed in all of the V–V pairs at 2.88 Å, half at 4.32 Å and all at 5.34 Å", "energy_meV_per_magnetic_atom": -40}, {"order": "spins opposed in half of the V–V pairs at 2.88 Å, 3/4 at 4.32 Å and none at 5.34 Å", "energy_meV_per_magnetic_atom": -38}, {"order": "parallel spins", "energy_meV_per_magnetic_atom": 0}]}, "ground_state": {"method": "r²SCAN+rVV10", "program": "dft", "energy_above_hull_meV_per_atom": 245}, "notes_on_the_results": {"notes": ["By their coarse meshes of k-points, the list's energies can be several meV off.", "Spins are opposed in all of the V–V pairs at 2.83 Å. The spins form (110) layers 1.0 to 1.7 Å apart, two up and two down.", "This is the lowest state found from 13 collinear starts. The list's distances and energies, per V, are from rougher runs with fewer k-points, on the structure relaxed from parallel spins. With the two compared states relaxed and with the full k-points, this state lies 84 meV per V below parallel spins. The list leaves out further states, from −38 up."]}}